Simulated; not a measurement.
{"formula": "Ca5MgTe6", "space_group": "C2/m", "property": "point defect", "of": {"defect": "interstitial Ca"}, "method": {"name": "r²SCAN+rVV10 supercell at one k-point, searched from several starting structures in PBEsol, corrected for its size, and set against HSE06's band edges", "program": "VASP 6.6.1, with our DFT code for the band edges and the permittivity, and pydefect 0.10.1 for the correction"}, "notes": ["Charges from +2 to 0 were calculated, in a supercell of 48 atoms whose images lie 11.8 Å apart. There, at one mean-value k-point, away from Γ, VASP relaxed twelve defect structures with PBEsol, and then, with r²SCAN+rVV10, the best at each charge that the defect held. A relaxation stops, often at its first step in the second functional, once it is predicted to gain under 4 meV more in the first or 8 meV in the second, and that gain is counted. One that runs out of steps may have up to 50 meV left. The size correction (after Kumagai and Oba) uses a static permittivity of 13.2 to 13.5 by axis.", "The remaining notes are on the crystal's structure and ground state.", "The gap in r²SCAN+rVV10 is typically 20 to 30% too narrow, by our tests.", "With spin–orbit coupling a gap in r²SCAN+rVV10 is usually too narrow, so it needn't be nearer the real one than the gap without."], "caution": "Some of these results are doubtful; see the notes after them.", "structure": {"cell": {"a": 7.693, "b": 13.328, "c": 7.691, "beta": 109.49}, "sites": [["Ca", "2a", 0, 0, 0], ["Ca", "4g", 0, 0.3307, 0], ["Ca", "4h", 0, 0.166, 0.5], ["Mg", "2d", 0, 0.5, 0.5], ["Te", "4i", 0.2592, 0, 0.7438], ["Te", "8j", 0.2425, 0.3384, 0.7435]], "relaxed_in": "r²SCAN+rVV10", "starting_structure": "a calculated one from the Alexandria database"}, "values": {"host_band_gap_eV": 2.37, "stable_charges": [2, 1, 0], "further_charges_may_be_stable": true, "transition_levels": [{"charges": "+2/+1", "above_valence_band_eV": 2.24, "below_conduction_band_eV": 0.14}, {"charges": "+1/0", "above_valence_band_eV": null, "below_conduction_band_eV": null}], "formation_energy_with_fermi_level_at_valence_band_top_eV": {"+2": -0.96, "+1": 1.28, "0": null}, "formation_energy_with_fermi_level_in_mid_gap_eV": 1.42, "growth_for_these_energies": {"favours_the_defect": "most", "chemical_potentials_from_elements_at_0_K_eV": {"Ca": -1.79}, "in_equilibrium_with": ["the phases into which the crystal would decompose, in its place", "elemental Mg", "solid CaTe from the Materials Project", "solid MgTe from the Materials Project"]}, "opposite_growth": {"chemical_potentials_from_elements_at_0_K_eV": {"Ca": -3.77}, "in_equilibrium_with": ["the phases into which the crystal would decompose, in its place", "solid CaTe from the Materials Project", "solid MgTe from the Materials Project", "solid MgTe₂ from the Materials Project"], "adds_to_formation_energy_eV": 1.97}, "unpaired_electrons": {"+2": 0, "+1": 1}}, "ground_state": {"method": "r²SCAN+rVV10", "program": "our DFT code", "energy_above_hull_meV_per_atom": 21, "magnetic_order": "none"}, "notes_on_the_results": {"notes": ["Aligned by the mean electrostatic potential, HSE06's valence-band top lies 0.24 eV below r²SCAN+rVV10's, and its conduction-band bottom 0.17 eV above r²SCAN+rVV10's, whose gap is 1.96 eV with the supercell's settings. These values leave out spin–orbit coupling, which narrows the ground state's gap by 0.27 eV. Unless it is said below, a deep level stays put while those edges move, so its depth changes by that edge's shift.", "The level (+1/0) isn't given: a further electron may well be held like the one before it, but this method can't show how deeply. It isn't known whether the defect can turn negative. At a charge of +1 the electron has a wide orbital made of the band's own states, so that electron's energy is counted from the conduction-band bottom, and moves with it from r²SCAN to HSE06.", "At a charge of +2, it has 6 Te at 3.02 to 3.37 Å and 1 Mg at 3.13 Å, and one Mg atom has moved 2.8 Å away from it. At a charge of +1, with one unpaired electron, it has 6 Te at 3.02 to 3.39 Å and 1 Mg at 3.12 Å, and one Mg atom has moved 2.8 Å away from it.", "These energies put the crystal 21 meV per atom above its competing phases of other formulas, which is within the functional's error, so it is taken as level with them, which narrows the chemical potentials' range or fixes them. From its element at 0 K, whatever else that would form, it costs 1.79 eV less.", "At charges of +2 and 0, five of the structures began with this Ca exchanged with a nearby Mg, or in a further void, between cations. Low-lying results were relaxed at neighbouring charges too. The promising ones were relaxed with r²SCAN+rVV10 too, and were to count only where they lay over 0.05 eV below the best other structure. None of those structures led to a form of this defect that holds its charge and is clearly lower than the states that are given. At +1 two structures with this Ca on Mg's site are about equally low, so which of them the defect takes is uncertain. Once this Ca has the site of one Mg, and that atom lies about 4.9 Å away or more, the two are taken as separate defects, and aren't counted here. In PBEsol such a pair lies below the structure that is counted, by about 0.2 eV at +2, with the Mg 6.9 Å away. So there, and perhaps at other charges, the defect is only metastable. Once it has parted, its energies, levels and stable charges would be those two defects', and not these.", "These further numbers aren't settled. By r²SCAN+rVV10's own states, at +2, +1 and 0, (+1/0) lies 0.08 eV inside the conduction band. A carrier in a wide orbital is counted from its band edge there, and moves with it from r²SCAN to HSE06. The energy of so spread an electron depends on the cell. At its one k-point, the perfect crystal's lowest empty level lies 0.39 eV above the conduction-band bottom.", "These numbers aren't settled, and are only for information. With the Fermi level at the valence-band top, the formation energy came out at 3.62 eV or less at a charge of 0. A bound isn't a run's energy, but that of the next charge with a weakly bound carrier added.", "With the Fermi level less than 0.48 eV above the valence-band top its energy is below zero, so it would form until it had pushed the Fermi level back.", "Only its likeliest places were calculated, so a lower one may have been missed. At a charge of +2 and +1 it has pushed one Mg so far that it may have taken that atom's site, and left that atom as the interstitial. The two may then cost less apart. Only the nearest neighbours are listed, so longer bonds may be left out."], "on_the_method": {"known_error": "This sort of defect wasn't checked systematically, but donors' levels deeper than 0.1 eV were 0.4 eV from measured ones on average, and anion vacancies' 0.6 eV; formation energies were 0.5 eV off for Schottky and Frenkel pairs, nearly all in halides, and a like calculation of neutral oxygen vacancies was 0.8 eV off."}}, "run_times": {"this_property": ["Our DFT code, r²SCAN single point, 2 runs (12 atoms): 12 s (3×3×3 k-mesh) and 20 s (5×5×5 k-mesh) on 4 vCPUs (AMD EPYC).", "Our DFT code, r²SCAN single point with band energies (12 atoms, 3×3×3 k-mesh, bands at 73 k-points): 13 s on 16 vCPUs (AMD EPYC).", "Our DFT code, r²SCAN single point with band energies, 2 runs (12 atoms, 3×3×3 k-mesh): 17 s (bands at 23 k-points) and 18 s (bands at 32 k-points) on 4 vCPUs (AMD EPYC).", "Our DFT code, HSE06 single point with band energies, 2 runs (12 atoms, 3×3×3 k-mesh): 82 s (bands at 1 k-point) and 2.7 min (bands at 3 k-points) on 16 vCPUs (AMD EPYC).", "Our DFT code, r²SCAN single point with band energies (12 atoms, 4×4×4 k-mesh, bands at 4 k-points): 11 s on 4 vCPUs (AMD EPYC).", "Our DFT code, r²SCAN DFPT Γ-point phonons, permittivity and Born charges with their ground state (12 atoms, 36 k-points, further k-points of its own for the field's response): 73 s on 16 vCPUs (AMD EPYC).", "pydefect, finite-size charge corrections, 10 runs: 2 to 3 s each on 4 vCPUs, summing to 26 s.", "Its runs, timed or not, include those on the perfect crystal, and any on an element, but not those behind its hull of competing phases."]}}